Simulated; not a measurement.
{"formula": "LiZrSbS4", "space_group": "Imma", "property": "Bader charges", "method": {"name": "r²SCAN, with Bader's analysis of the density", "program": "our DFT code", "known_error": "In our tests on over 100 crystals, our DFT code's and VASP's mean charges of an element differed by 0.01 e in the median, and by about 0.3 e at most, in perchlorates, where our DFT code's match a calculation with all the electrons."}, "notes": ["Sites are numbered by element in the order of the structure's list, and are given only where an element's atoms differ by 0.05 e or more.", "A Bader charge is not an oxidation state: in a salt it's usually smaller, and in an alloy it also counts how the atoms share the space.", "Our own script averages the atoms' charges, and gives any maximum of the density on a bond between two like atoms of a non-metal or metalloid to those atoms.", "The values leave out spin–orbit coupling."], "caution": "The crystal's structure or ground state is in some doubt; see the notes after the results.", "values": {"mean_charges_e": {"Li": 0.9, "Zr": 2.19, "Sb": 1.37, "S": -1.11}, "charges_of_unlike_sites_e": {"S1": -1.16, "S2": -1.07}, "mean_basin_volumes_Å3": {"Li": 4.0, "Zr": 12.7, "Sb": 19.2, "S": 31.3}}, "structure": {"cell": {"a": 7.527, "b": 7.728, "c": 11.105}, "sites": [["Li", "4e", 0, 0.25, 0.6262], ["Zr", "4c", 0.25, 0.25, 0.25], ["Sb", "4a", 0, 0, 0], ["S", "8h", 0, 0.0192, 0.2435], ["S", "8i", 0.2485, 0.25, 0.4803]], "relaxed_in": "r²SCAN", "starting_structure": "a calculated one from the Alexandria database"}, "ground_state": {"method": "r²SCAN", "program": "our DFT code", "energy_above_hull_meV_per_atom": 7, "magnetic_order": "none"}, "notes_on_the_results": {"notes": ["The remaining notes are on the crystal's structure and ground state.", "Without spin–orbit coupling, a narrow gap in r²SCAN of a compound of Sb, Te, Hg or Tl can be too wide as well as too narrow."]}, "run_times": {"this_property": ["Our DFT code, r²SCAN single point with Bader charges (14 atoms, 5×5×5 k-mesh): 27 s on 4 vCPUs (Intel Xeon)."]}}